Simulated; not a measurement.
{"formula": "RaCoO3", "space_group": "P6_3/mmc", "property": "relaxed structure and formation energy", "method": {"name": "r²SCAN+U (U = 2.3 eV on Co)", "program": "dft", "known_error": "On oxides and halides with a U in our tests, it missed measured formation enthalpies by 0.03 eV per atom and volumes by 1% on average."}, "notes": ["One compound that might be among its lowest competing phases, Ra₈Co₇O₂₁ (structure by analogy, space group Fdd2, with 72 atoms in its primitive cell), went uncalculated, so the energy above the hull may be too low.", "DFT took every step of the relaxation. No distortion of lower symmetry was looked for, except any that an order of spins or orbitals brings, so the crystal may be unstable against one.", "The values with spin–orbit coupling rest on a further run, with no atom moved and the spins started along c. All the others leave it out.", "The hull is built from a list of measured and predicted phases of these elements, in the same method. Most of those were relaxed by a learned potential and then loosely by DFT, which in a few left the potential's cell as it was.", "The energies of the metals with a U, and of O₂, F₂ and Cl₂, each have a shift that is fitted to measured formation enthalpies.", "The formation energy is relative to bcc Ra, Co's fitted energy and O₂'s fitted energy.", "Nearly all the compounds of Ra from which the hull is built are copies of like elements' compounds, so a missing competing phase is likelier than usual.", "Radium has no stable isotope, so this crystal is radioactive.", "Its gap is called direct or indirect in the zone of the magnetic cell, which is twice as large as the crystal's primitive cell and folds its bands.", "In our tests on oxides, the gap in r²SCAN with a U missed measured ones by 0.5 eV on average, and was about as often too wide as too narrow.", "r²SCAN+U can choose the wrong magnetic order, or give one to a crystal that really has none."], "caution": "Some of these results are doubtful; see the notes after them.", "values": {"formation_energy_eV_per_atom": -1.898, "energy_above_hull_meV_per_atom": 0, "band_gap_eV": 1.35, "gap_is_direct": false, "least_direct_gap_eV": 1.41, "density_g_per_cm3": 7.89, "volume_Å3_per_atom": 14.02, "magnetic_order": "antiferromagnetic", "kind_of_order_is_decided_in_this_method": false, "net_moment_μB_per_formula_unit": 0.0, "formation_energy_with_spin_orbit_eV_per_atom": -1.898, "band_gap_with_spin_orbit_eV": 1.31, "dimensions_of_bonding": 3, "is_polar": false, "nearest_neighbours_Å": {"Co–O": 1.88, "Ra–O": 2.92}, "neighbours": {"Ra": "12 O (6 at 2.92 and 6 at 3.06 Å) [RaO₁₂ anticuboctahedron]", "Co": "6 O at 1.88 Å [CoO₆ octahedron, angles 84 to 96°]", "O": "2 Co at 1.88 Å (79° apart) and 4 Ra (2 at 2.92 and 2 at 3.06 Å)"}, "shortest_distances_of_other_pairs_Å": {"Co–Co": 2.39, "Ra–Co": 3.56}, "lowest_mixture_of_other_formulas": [{"formula": "Ra5Co5O14", "space_group": "P-3m1", "share_of_atoms": 0.686, "formation_energy_eV_per_atom": -1.913, "structure_is_by_analogy": true}, {"formula": "RaCo4O8", "space_group": "C2/m", "share_of_atoms": 0.186, "formation_energy_eV_per_atom": -1.431, "structure_is_by_analogy": true}, {"formula": "RaO2", "space_group": "I4/mmm", "share_of_atoms": 0.129, "formation_energy_eV_per_atom": -2.065, "structure_is_by_analogy": true}], "energy_above_that_mixture_meV_per_atom": -56}, "structure": {"cell": {"a": 5.816, "c": 4.787}, "sites": [["Ra", "2c", "1/3", "2/3", 0.25], ["Co", "2a", 0, 0, 0], ["O", "6h", 0.856, 0.712, 0.25]], "relaxed_in": "r²SCAN+U (U = 2.3 eV on Co)", "before_relaxation": {"source": "a guess, made by putting other elements into another crystal's structure, with its cell estimated from like compounds, by learned potentials and a fit to DFT's volumes", "space_group": "P6_3/mmc", "cell": {"a": 5.782, "c": 4.732}, "sites": [["Ra", "2c", "1/3", "2/3", 0.25], ["Co", "2a", 0, 0, 0], ["O", "6h", 0.8515, 0.703, 0.25]]}}, "notes_on_the_results": {"notes": ["Through its 12 O, Ra shares faces with 8 Ra and 6 Co, and corners with 6 Ra and 6 Co. Through its 6 O, Co shares faces with 6 Ra and 2 Co, and corners with 6 Ra.", "Another structure of this formula, one built by analogy in space group Cmc2_1, lies 120 meV per atom above the crystal.", "The magnetic order is undecided, since the lowest states are too close to rank with confidence.", "The gap depends on the order: in r²SCAN+U and on the same k-points, another state, with a net moment of 1.0 μB per formula unit, has a gap that is 0.07 eV narrower.", "Occupations of the d shells' natural orbitals, out of 1 for each spin, with U = 2.3 eV on Co: Co, majority 1.00, 0.99 × 2, 0.55, 0.54 and minority 0.99, 0.97, 0.43 × 2, 0.22.", "The electrons with a U may settle in several states, and this is the lowest that a search found in this cell. The orbitals with a U have less symmetry than the starting structure, and the atoms were free to follow."]}, "run_times": {"relaxation_and_ground_state": ["r²SCAN+U single point, 30 runs: from 6 s (10 atoms, 48 k-points, light settings) to 11 min (10 atoms, 120 k-points, spin-polarised, light settings) on 4 vCPUs, summing to 40 min.", "r²SCAN+U single point, 2 runs (20 atoms, spin-polarised): 43 s (128 k-points) and 2.6 min (64 k-points, light settings) on 16 vCPUs (Intel Xeon).", "r²SCAN+U search for the lowest filling of the orbitals, 4 runs (spin-polarised, light settings): from 29 s (20 atoms, 12 k-points) to 2.0 min (10 atoms, 3×3×3 k-mesh) on 4 vCPUs, summing to 5.3 min.", "r²SCAN+U relaxation, 3 runs (10 atoms, spin-polarised): from 2.0 min (72 k-points, 8 steps) to 4.0 min (72 k-points, 11 steps) on 4 vCPUs, summing to 8.5 min.", "r²SCAN+U relaxation, 3 runs (spin-polarised): from 31 s (10 atoms, 256 k-points, 2 steps) to 3.8 min (20 atoms, 32 k-points, 11 steps) on 16 vCPUs (Intel Xeon), summing to 6.3 min.", "r²SCAN+U single point with band energies, 3 runs (20 atoms, spin-polarised): from 26 s (24 k-points, bands at 15 k-points) to 65 s (128 k-points, bands at 73 k-points) on 16 vCPUs (Intel Xeon), summing to 2.2 min.", "r²SCAN+U+SOC single point with band energies (20 atoms, 24 k-points, bands at 15 k-points): 3.1 min on 16 vCPUs (Intel Xeon).", "Together these used 7.5 vCPU-hours."]}}